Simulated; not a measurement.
{"series": "N at the O vacancy of amorphous Al₂O₃ in a stack of amorphous Al₂O₃ on amorphous InGaZnO₄, by its depth at interface 2, amorphous InGaZnO₄ over amorphous Al₂O₃", "what_changes": "its depth, and with it the local bonds and strain, which differ from site to site", "about": "These values are gathered from the members' own records, and the series may have further members that aren't given here. A pair of members is compared in the methods that have both. The methods disagree on it if two put it in opposite orders, each by more than any stated margin, and it's otherwise too close to tell if one is within that margin. Signs are counted likewise. A percentage is null where the mean size is within the margin. Agreement between methods doesn't show that they're right.", "quantities": [{"quantity": "the binding energy against the free atoms or radicals, in eV, with the Fermi level at mid-gap in amorphous InGaZnO₄"}, {"quantity": "the energy that passivation takes up, in eV, with atoms exchanged with their elements and the Fermi level at mid-gap in amorphous InGaZnO₄", "methods_and_checks": ["Plane-wave PAW DFT, with waves that fade out about a cutoff of 510 eV and end at 561, the one k-point (¼, ¼, ¼) and 0.01 eV of Gaussian smearing. The meta-GGA r²SCAN and the screened hybrid HSE06 each relaxed all the atoms, at a fixed lattice. The learned potential PET-MAD proposed the forms. Each defect is in its lowest held charge, and a group such as OH is whole unless a note says otherwise. A layer's band edges are calculated apart, in the same functional on a k-mesh, and lined up by the potential at its inner atoms. They are the bulk material's, and lack a thin layer's confinement, though a monolayer's are those of the lone sheet. A crystal's have r²SCAN's shift from spin–orbit coupling, which nothing else has, and a glass's lie in the tails of its bands. Against 10 measured activation energies of H₂'s reaction with dangling bonds and of the H's loss, with zero-point terms, HSE06 was 0.35 eV off on average (16% of their size). That missed our marks, but beat predicting no change between like cases. The others' mean misses were: HISS 0.36 eV (17%), r²SCAN 0.39 eV (18%). At the Si and Ge of a channel, its barriers counted from H₂ in the gas were on average 0.33 eV too low (21%), and its energies to free an H atom 0.48 eV too high (18%). Some of the measured barriers count from H₂ dissolved in the oxide, which could move that first error by 0.1 eV (6%) either way. Those are all in Si, SiGe, SiC or SiO₂, and no other material's, passivant's or step's energy was checked. r²SCAN's anharmonic X–H stretches were on average 2.6% from 12 measured ones, some of them on free surfaces. That failed our check, as it did no better between like cases than predicting no change. Against 10 measured levels of dangling bonds at Si and SiC under SiO₂, HSE06 was 0.58 eV off on average (28% of the gap). That failed our check, as it did no better between like cases than predicting no change. On Si its +1/0 levels were on average 0.31 eV too low (28%), and its 0/−1 levels 0.13 eV too high (12%). Against 46 measured levels of main-group defects in bulk crystals, placed in the middle of such stacks' channels, HSE06 gave a value for 43, and was 0.13 eV off on average (7% of the gap). That missed our marks, but beat predicting no change between like cases. Against 24 measured levels of transition metals placed likewise, HSE06 was 0.18 eV off on average (13% of the gap). That passed our check. Against 9 measured levels in insulators, which are less surely assigned, HSE06 gave a value for 7, and was 0.54 eV off on average (8% of the insulator's calculated gap), mostly too low. That missed our marks, but beat predicting no change between like cases. Against 36 measured valence offsets at insulators, HSE06 was 0.73 eV off on average (36% of their size), mostly too low. That missed our marks, but beat predicting no change between like cases. HSE06's isotropic hyperfine couplings were a median of 22% from 9 measured ones. That missed our marks, but beat predicting no change between like cases. For amorphous Al₂O₃ on amorphous InGaZnO₄, the HSE06 barrier for holes from amorphous InGaZnO₄ into amorphous Al₂O₃, as a mean over its interfaces, is 1.21 eV (127%) under one laboratory's measurement, and has the opposite sign, so which side's band edge is the higher is probably wrong here."], "members": [{"member": "at a depth of 0.4 Å (O214, which was bonded to two Al and two In)", "note": "At mid-gap HSE06 has the charge +2 when bare, and +4 with the passivant. Bare: In HSE06's charge +2 the atoms that have moved or rebonded reach nearly or right across the cell, so that form may need its own periodic images. Bare: In HSE06 these atoms have left their sites in the clean stack, by up to 1.7 Å: in charge +2, Zn46, Zn49, Al148 and Al177. The energies and levels of such a charge include that rearrangement. With the passivant: In HSE06 these atoms have left their sites in the clean stack, by up to 1.6 Å: in charge +5, +4 and +3, O93 and Al177; in charge +2, O93; in charge +1, Al148. The energies and levels of such a charge include that rearrangement. With the passivant: In charge +3 the atoms ended in different forms in HSE06 and r²SCAN, so part of their difference is one of structure. "}, {"member": "at a depth of 1.4 Å (O194, which was bonded to three Al)", "note": "At mid-gap HSE06 has the charge +2 when bare, and +4 with the passivant. In HSE06's charge +5 the passivant has left the vacancy's neighbours, and bonds only to O135 and O73. That charge's energies and levels are those of the open vacancy with the passivant beside it. In HSE06's charge +4 the passivant has left the vacancy's neighbours, and bonds only to O135 and O73. That charge's energies and levels are those of the open vacancy with the passivant beside it. Bare: In r²SCAN charge +2 lies 1.83 eV lower, by its relaxation alone, once the defect has moved to a site nearby, which isn't counted here. With the passivant: In HSE06 these atoms have left their sites in the clean stack, by up to 2.5 Å: in charge +5 and +4, Zn46 and Al181. The energies and levels of such a charge include that rearrangement. With the passivant: In HSE06's charge +5 and +3 the stack has rebonded well beyond the defect, and an atom over 5 Å away has moved by over 1 Å. Its energy and levels include that rearrangement. With the passivant: In HSE06 the far atoms' potential fits the model of charge +5 and +4 poorly, so its correction is less sure.", "HSE06": 2.43, "HISS": 2.32, "r²SCAN": 2.16}, {"member": "at a depth of 2.0 Å (O73, which was bonded to two Al)", "note": "At mid-gap HSE06 has the charge +2 when bare, and +4 with the passivant. Bare: In HSE06's charge +2 the atoms that have moved or rebonded reach nearly or right across the cell, so that form may need its own periodic images. In HSE06's charge +4 the passivant has left the vacancy's neighbours, and bonds only to O89 and O135. That charge's energies and levels are those of the open vacancy with the passivant beside it. With the passivant: In HSE06 these atoms have left their sites in the clean stack, by up to 1.7 Å: in charge +5, Zn46, O135 and Al160; in charge +4, Zn46 and Al160. The energies and levels of such a charge include that rearrangement. With the passivant: In HSE06's charge +5 and +4 the stack has rebonded well beyond the defect, and an atom over 5 Å away has moved by over 1 Å. Its energy and levels include that rearrangement. With the passivant: In HSE06 the far atoms' potential fits the model of charge +5 and +4 poorly, so its correction is less sure.", "HSE06": 3.04, "HISS": 2.96}, {"member": "at a depth of 5.1 Å (O234, which was bonded to three Al)", "note": "At mid-gap HSE06 has the charge +2 when bare, and +4 with the passivant. In HSE06's charge +4 the passivated vacancy has moved or spread, by the test that the bare one has. Such a charge's energies and levels include that rearrangement. Bare: In r²SCAN charge +2 lies 0.22 eV lower, by its relaxation alone, once the defect has moved to a site nearby, which isn't counted here. Bare: In HSE06's charge +2 the stack has rebonded well beyond the defect, and an atom over 5 Å away has moved by over 1 Å. Its energy and levels include that rearrangement. With the passivant: In r²SCAN charge +4 lies 0.19 eV lower, by its relaxation alone, once the defect has moved to a site nearby, which isn't counted here. With the passivant: In HSE06 these atoms have left their sites in the clean stack, by up to 2.0 Å: in charge +5, O233; in charge +4, N271, O233, O236 and O270; in charge +3, N271; in charge +2 and +1, O236. The energies and levels of such a charge include that rearrangement. With the passivant: In HSE06's charge +5, +4 and +3 the stack has rebonded well beyond the defect, and an atom over 5 Å away has moved by over 1 Å. Its energy and levels include that rearrangement. With the passivant: In HSE06 the far atoms' potential fits the model of charge +5 and +4 poorly, so its correction is less sure.", "r²SCAN": 2.84}]}, {"quantity": "the level +5/+4 with the passivant, in eV over the valence edge of amorphous InGaZnO₄", "methods_and_checks": ["Plane-wave PAW DFT, with waves that fade out about a cutoff of 510 eV and end at 561, the one k-point (¼, ¼, ¼) and 0.01 eV of Gaussian smearing. The meta-GGA r²SCAN and the screened hybrid HSE06 each relaxed all the atoms, at a fixed lattice. The learned potential PET-MAD proposed the forms. Each defect is in its lowest held charge, and a group such as OH is whole unless a note says otherwise. A layer's band edges are calculated apart, in the same functional on a k-mesh, and lined up by the potential at its inner atoms. They are the bulk material's, and lack a thin layer's confinement, though a monolayer's are those of the lone sheet. A crystal's have r²SCAN's shift from spin–orbit coupling, which nothing else has, and a glass's lie in the tails of its bands. Against 10 measured activation energies of H₂'s reaction with dangling bonds and of the H's loss, with zero-point terms, HSE06 was 0.35 eV off on average (16% of their size). That missed our marks, but beat predicting no change between like cases. The others' mean misses were: HISS 0.36 eV (17%), r²SCAN 0.39 eV (18%). At the Si and Ge of a channel, its barriers counted from H₂ in the gas were on average 0.33 eV too low (21%), and its energies to free an H atom 0.48 eV too high (18%). Some of the measured barriers count from H₂ dissolved in the oxide, which could move that first error by 0.1 eV (6%) either way. Those are all in Si, SiGe, SiC or SiO₂, and no other material's, passivant's or step's energy was checked. r²SCAN's anharmonic X–H stretches were on average 2.6% from 12 measured ones, some of them on free surfaces. That failed our check, as it did no better between like cases than predicting no change. Against 10 measured levels of dangling bonds at Si and SiC under SiO₂, HSE06 was 0.58 eV off on average (28% of the gap). That failed our check, as it did no better between like cases than predicting no change. On Si its +1/0 levels were on average 0.31 eV too low (28%), and its 0/−1 levels 0.13 eV too high (12%). Against 46 measured levels of main-group defects in bulk crystals, placed in the middle of such stacks' channels, HSE06 gave a value for 43, and was 0.13 eV off on average (7% of the gap). That missed our marks, but beat predicting no change between like cases. Against 24 measured levels of transition metals placed likewise, HSE06 was 0.18 eV off on average (13% of the gap). That passed our check. Against 9 measured levels in insulators, which are less surely assigned, HSE06 gave a value for 7, and was 0.54 eV off on average (8% of the insulator's calculated gap), mostly too low. That missed our marks, but beat predicting no change between like cases. Against 36 measured valence offsets at insulators, HSE06 was 0.73 eV off on average (36% of their size), mostly too low. That missed our marks, but beat predicting no change between like cases. HSE06's isotropic hyperfine couplings were a median of 22% from 9 measured ones. That missed our marks, but beat predicting no change between like cases. For amorphous Al₂O₃ on amorphous InGaZnO₄, the HSE06 barrier for holes from amorphous InGaZnO₄ into amorphous Al₂O₃, as a mean over its interfaces, is 1.21 eV (127%) under one laboratory's measurement, and has the opposite sign, so which side's band edge is the higher is probably wrong here."], "members": [{"member": "at a depth of 0.4 Å (O214, which was bonded to two Al and two In)", "note": "Bare: In HSE06 these atoms have left their sites in the clean stack, by up to 1.7 Å: in charge +2, Zn46, Zn49, Al148 and Al177. The energies and levels of such a charge include that rearrangement. With the passivant: In HSE06 these atoms have left their sites in the clean stack, by up to 1.6 Å: in charge +5, +4 and +3, O93 and Al177; in charge +2, O93; in charge +1, Al148. The energies and levels of such a charge include that rearrangement. With the passivant: In charge +3 the atoms ended in different forms in HSE06 and r²SCAN, so part of their difference is one of structure. ", "r²SCAN": 0.01}, {"member": "at a depth of 1.4 Å (O194, which was bonded to three Al)", "note": "In HSE06's charge +5 the passivant has left the vacancy's neighbours, and bonds only to O135 and O73. That charge's energies and levels are those of the open vacancy with the passivant beside it. In HSE06's charge +4 the passivant has left the vacancy's neighbours, and bonds only to O135 and O73. That charge's energies and levels are those of the open vacancy with the passivant beside it. Bare: In r²SCAN charge +2 lies 1.83 eV lower, by its relaxation alone, once the defect has moved to a site nearby, which isn't counted here. With the passivant: In HSE06 these atoms have left their sites in the clean stack, by up to 2.5 Å: in charge +5 and +4, Zn46 and Al181. The energies and levels of such a charge include that rearrangement. With the passivant: In HSE06's charge +5 and +3 the stack has rebonded well beyond the defect, and an atom over 5 Å away has moved by over 1 Å. Its energy and levels include that rearrangement. With the passivant: In HSE06 the far atoms' potential fits the model of charge +5 and +4 poorly, so its correction is less sure.", "HSE06": 1.19, "HISS": 1.61, "TASK": 0.33}, {"member": "at a depth of 2.0 Å (O73, which was bonded to two Al)", "note": "In HSE06's charge +4 the passivant has left the vacancy's neighbours, and bonds only to O89 and O135. That charge's energies and levels are those of the open vacancy with the passivant beside it. With the passivant: In HSE06 these atoms have left their sites in the clean stack, by up to 1.7 Å: in charge +5, Zn46, O135 and Al160; in charge +4, Zn46 and Al160. The energies and levels of such a charge include that rearrangement. With the passivant: In HSE06's charge +5 and +4 the stack has rebonded well beyond the defect, and an atom over 5 Å away has moved by over 1 Å. Its energy and levels include that rearrangement. With the passivant: In HSE06 the far atoms' potential fits the model of charge +5 and +4 poorly, so its correction is less sure.", "HSE06": 1.05, "HISS": 1.43, "TASK": 0.05}, {"member": "at a depth of 5.1 Å (O234, which was bonded to three Al)", "note": "In HSE06's charge +4 the passivated vacancy has moved or spread, by the test that the bare one has. Such a charge's energies and levels include that rearrangement. Bare: In r²SCAN charge +2 lies 0.22 eV lower, by its relaxation alone, once the defect has moved to a site nearby, which isn't counted here. Bare: In HSE06's charge +2 the stack has rebonded well beyond the defect, and an atom over 5 Å away has moved by over 1 Å. Its energy and levels include that rearrangement. With the passivant: In r²SCAN charge +4 lies 0.19 eV lower, by its relaxation alone, once the defect has moved to a site nearby, which isn't counted here. With the passivant: In HSE06 these atoms have left their sites in the clean stack, by up to 2.0 Å: in charge +5, O233; in charge +4, N271, O233, O236 and O270; in charge +3, N271; in charge +2 and +1, O236. The energies and levels of such a charge include that rearrangement. With the passivant: In HSE06's charge +5, +4 and +3 the stack has rebonded well beyond the defect, and an atom over 5 Å away has moved by over 1 Å. Its energy and levels include that rearrangement. With the passivant: In HSE06 the far atoms' potential fits the model of charge +5 and +4 poorly, so its correction is less sure.", "HSE06": 0.99, "HISS": 1.36, "TASK": 0.25, "r²SCAN": 0.09}]}, {"quantity": "the level +4/+3 with the passivant, in eV over the valence edge of amorphous InGaZnO₄", "methods_and_checks": ["Plane-wave PAW DFT, with waves that fade out about a cutoff of 510 eV and end at 561, the one k-point (¼, ¼, ¼) and 0.01 eV of Gaussian smearing. The meta-GGA r²SCAN and the screened hybrid HSE06 each relaxed all the atoms, at a fixed lattice. The learned potential PET-MAD proposed the forms. Each defect is in its lowest held charge, and a group such as OH is whole unless a note says otherwise. A layer's band edges are calculated apart, in the same functional on a k-mesh, and lined up by the potential at its inner atoms. They are the bulk material's, and lack a thin layer's confinement, though a monolayer's are those of the lone sheet. A crystal's have r²SCAN's shift from spin–orbit coupling, which nothing else has, and a glass's lie in the tails of its bands. Against 10 measured activation energies of H₂'s reaction with dangling bonds and of the H's loss, with zero-point terms, HSE06 was 0.35 eV off on average (16% of their size). That missed our marks, but beat predicting no change between like cases. The others' mean misses were: HISS 0.36 eV (17%), r²SCAN 0.39 eV (18%). At the Si and Ge of a channel, its barriers counted from H₂ in the gas were on average 0.33 eV too low (21%), and its energies to free an H atom 0.48 eV too high (18%). Some of the measured barriers count from H₂ dissolved in the oxide, which could move that first error by 0.1 eV (6%) either way. Those are all in Si, SiGe, SiC or SiO₂, and no other material's, passivant's or step's energy was checked. r²SCAN's anharmonic X–H stretches were on average 2.6% from 12 measured ones, some of them on free surfaces. That failed our check, as it did no better between like cases than predicting no change. Against 10 measured levels of dangling bonds at Si and SiC under SiO₂, HSE06 was 0.58 eV off on average (28% of the gap). That failed our check, as it did no better between like cases than predicting no change. On Si its +1/0 levels were on average 0.31 eV too low (28%), and its 0/−1 levels 0.13 eV too high (12%). Against 46 measured levels of main-group defects in bulk crystals, placed in the middle of such stacks' channels, HSE06 gave a value for 43, and was 0.13 eV off on average (7% of the gap). That missed our marks, but beat predicting no change between like cases. Against 24 measured levels of transition metals placed likewise, HSE06 was 0.18 eV off on average (13% of the gap). That passed our check. Against 9 measured levels in insulators, which are less surely assigned, HSE06 gave a value for 7, and was 0.54 eV off on average (8% of the insulator's calculated gap), mostly too low. That missed our marks, but beat predicting no change between like cases. Against 36 measured valence offsets at insulators, HSE06 was 0.73 eV off on average (36% of their size), mostly too low. That missed our marks, but beat predicting no change between like cases. HSE06's isotropic hyperfine couplings were a median of 22% from 9 measured ones. That missed our marks, but beat predicting no change between like cases. For amorphous Al₂O₃ on amorphous InGaZnO₄, the HSE06 barrier for holes from amorphous InGaZnO₄ into amorphous Al₂O₃, as a mean over its interfaces, is 1.21 eV (127%) under one laboratory's measurement, and has the opposite sign, so which side's band edge is the higher is probably wrong here."], "members": [{"member": "at a depth of 0.4 Å (O214, which was bonded to two Al and two In)", "note": "In HSE06 these two charges are never the lowest together. Bare: In HSE06 these atoms have left their sites in the clean stack, by up to 1.7 Å: in charge +2, Zn46, Zn49, Al148 and Al177. The energies and levels of such a charge include that rearrangement. With the passivant: In HSE06 these atoms have left their sites in the clean stack, by up to 1.6 Å: in charge +5, +4 and +3, O93 and Al177; in charge +2, O93; in charge +1, Al148. The energies and levels of such a charge include that rearrangement. With the passivant: In charge +3 the atoms ended in different forms in HSE06 and r²SCAN, so part of their difference is one of structure. ", "HSE06": 2.17, "TASK": 0.71, "r²SCAN": 1.01}, {"member": "at a depth of 1.4 Å (O194, which was bonded to three Al)", "note": "In HSE06 these two charges are never the lowest together. In HSE06's charge +5 the passivant has left the vacancy's neighbours, and bonds only to O135 and O73. That charge's energies and levels are those of the open vacancy with the passivant beside it. In HSE06's charge +4 the passivant has left the vacancy's neighbours, and bonds only to O135 and O73. That charge's energies and levels are those of the open vacancy with the passivant beside it. Bare: In r²SCAN charge +2 lies 1.83 eV lower, by its relaxation alone, once the defect has moved to a site nearby, which isn't counted here. With the passivant: In HSE06 these atoms have left their sites in the clean stack, by up to 2.5 Å: in charge +5 and +4, Zn46 and Al181. The energies and levels of such a charge include that rearrangement. With the passivant: In HSE06's charge +5 and +3 the stack has rebonded well beyond the defect, and an atom over 5 Å away has moved by over 1 Å. Its energy and levels include that rearrangement. With the passivant: In HSE06 the far atoms' potential fits the model of charge +5 and +4 poorly, so its correction is less sure.", "TASK": 1.77}, {"member": "at a depth of 2.0 Å (O73, which was bonded to two Al)", "note": "In HSE06 these two charges are never the lowest together. In HSE06's charge +4 the passivant has left the vacancy's neighbours, and bonds only to O89 and O135. That charge's energies and levels are those of the open vacancy with the passivant beside it. With the passivant: In HSE06 these atoms have left their sites in the clean stack, by up to 1.7 Å: in charge +5, Zn46, O135 and Al160; in charge +4, Zn46 and Al160. The energies and levels of such a charge include that rearrangement. With the passivant: In HSE06's charge +5 and +4 the stack has rebonded well beyond the defect, and an atom over 5 Å away has moved by over 1 Å. Its energy and levels include that rearrangement. With the passivant: In HSE06 the far atoms' potential fits the model of charge +5 and +4 poorly, so its correction is less sure."}, {"member": "at a depth of 5.1 Å (O234, which was bonded to three Al)", "note": "In HSE06 these two charges are never the lowest together. In HSE06's charge +4 the passivated vacancy has moved or spread, by the test that the bare one has. Such a charge's energies and levels include that rearrangement. Bare: In r²SCAN charge +2 lies 0.22 eV lower, by its relaxation alone, once the defect has moved to a site nearby, which isn't counted here. Bare: In HSE06's charge +2 the stack has rebonded well beyond the defect, and an atom over 5 Å away has moved by over 1 Å. Its energy and levels include that rearrangement. With the passivant: In r²SCAN charge +4 lies 0.19 eV lower, by its relaxation alone, once the defect has moved to a site nearby, which isn't counted here. With the passivant: In HSE06 these atoms have left their sites in the clean stack, by up to 2.0 Å: in charge +5, O233; in charge +4, N271, O233, O236 and O270; in charge +3, N271; in charge +2 and +1, O236. The energies and levels of such a charge include that rearrangement. With the passivant: In HSE06's charge +5, +4 and +3 the stack has rebonded well beyond the defect, and an atom over 5 Å away has moved by over 1 Å. Its energy and levels include that rearrangement. With the passivant: In HSE06 the far atoms' potential fits the model of charge +5 and +4 poorly, so its correction is less sure.", "r²SCAN": 1.56}]}, {"quantity": "the level +4/+2 with the passivant, in eV over the valence edge of amorphous InGaZnO₄", "methods_and_checks": ["Plane-wave PAW DFT, with waves that fade out about a cutoff of 510 eV and end at 561, the one k-point (¼, ¼, ¼) and 0.01 eV of Gaussian smearing. The meta-GGA r²SCAN and the screened hybrid HSE06 each relaxed all the atoms, at a fixed lattice. The learned potential PET-MAD proposed the forms. Each defect is in its lowest held charge, and a group such as OH is whole unless a note says otherwise. A layer's band edges are calculated apart, in the same functional on a k-mesh, and lined up by the potential at its inner atoms. They are the bulk material's, and lack a thin layer's confinement, though a monolayer's are those of the lone sheet. A crystal's have r²SCAN's shift from spin–orbit coupling, which nothing else has, and a glass's lie in the tails of its bands. Against 10 measured activation energies of H₂'s reaction with dangling bonds and of the H's loss, with zero-point terms, HSE06 was 0.35 eV off on average (16% of their size). That missed our marks, but beat predicting no change between like cases. The others' mean misses were: HISS 0.36 eV (17%), r²SCAN 0.39 eV (18%). At the Si and Ge of a channel, its barriers counted from H₂ in the gas were on average 0.33 eV too low (21%), and its energies to free an H atom 0.48 eV too high (18%). Some of the measured barriers count from H₂ dissolved in the oxide, which could move that first error by 0.1 eV (6%) either way. Those are all in Si, SiGe, SiC or SiO₂, and no other material's, passivant's or step's energy was checked. r²SCAN's anharmonic X–H stretches were on average 2.6% from 12 measured ones, some of them on free surfaces. That failed our check, as it did no better between like cases than predicting no change. Against 10 measured levels of dangling bonds at Si and SiC under SiO₂, HSE06 was 0.58 eV off on average (28% of the gap). That failed our check, as it did no better between like cases than predicting no change. On Si its +1/0 levels were on average 0.31 eV too low (28%), and its 0/−1 levels 0.13 eV too high (12%). Against 46 measured levels of main-group defects in bulk crystals, placed in the middle of such stacks' channels, HSE06 gave a value for 43, and was 0.13 eV off on average (7% of the gap). That missed our marks, but beat predicting no change between like cases. Against 24 measured levels of transition metals placed likewise, HSE06 was 0.18 eV off on average (13% of the gap). That passed our check. Against 9 measured levels in insulators, which are less surely assigned, HSE06 gave a value for 7, and was 0.54 eV off on average (8% of the insulator's calculated gap), mostly too low. That missed our marks, but beat predicting no change between like cases. Against 36 measured valence offsets at insulators, HSE06 was 0.73 eV off on average (36% of their size), mostly too low. That missed our marks, but beat predicting no change between like cases. HSE06's isotropic hyperfine couplings were a median of 22% from 9 measured ones. That missed our marks, but beat predicting no change between like cases. For amorphous Al₂O₃ on amorphous InGaZnO₄, the HSE06 barrier for holes from amorphous InGaZnO₄ into amorphous Al₂O₃, as a mean over its interfaces, is 1.21 eV (127%) under one laboratory's measurement, and has the opposite sign, so which side's band edge is the higher is probably wrong here."], "members": [{"member": "at a depth of 0.4 Å (O214, which was bonded to two Al and two In)", "note": "Bare: In HSE06 these atoms have left their sites in the clean stack, by up to 1.7 Å: in charge +2, Zn46, Zn49, Al148 and Al177. The energies and levels of such a charge include that rearrangement. With the passivant: In HSE06 these atoms have left their sites in the clean stack, by up to 1.6 Å: in charge +5, +4 and +3, O93 and Al177; in charge +2, O93; in charge +1, Al148. The energies and levels of such a charge include that rearrangement. With the passivant: In charge +3 the atoms ended in different forms in HSE06 and r²SCAN, so part of their difference is one of structure. ", "HSE06": 1.7, "HISS": 2.2, "TASK": 0.66, "r²SCAN": 0.71}, {"member": "at a depth of 5.1 Å (O234, which was bonded to three Al)", "note": "In HSE06's charge +4 the passivated vacancy has moved or spread, by the test that the bare one has. Such a charge's energies and levels include that rearrangement. Bare: In r²SCAN charge +2 lies 0.22 eV lower, by its relaxation alone, once the defect has moved to a site nearby, which isn't counted here. Bare: In HSE06's charge +2 the stack has rebonded well beyond the defect, and an atom over 5 Å away has moved by over 1 Å. Its energy and levels include that rearrangement. With the passivant: In r²SCAN charge +4 lies 0.19 eV lower, by its relaxation alone, once the defect has moved to a site nearby, which isn't counted here. With the passivant: In HSE06 these atoms have left their sites in the clean stack, by up to 2.0 Å: in charge +5, O233; in charge +4, N271, O233, O236 and O270; in charge +3, N271; in charge +2 and +1, O236. The energies and levels of such a charge include that rearrangement. With the passivant: In HSE06's charge +5, +4 and +3 the stack has rebonded well beyond the defect, and an atom over 5 Å away has moved by over 1 Å. Its energy and levels include that rearrangement. With the passivant: In HSE06 the far atoms' potential fits the model of charge +5 and +4 poorly, so its correction is less sure.", "HSE06": 1.94, "HISS": 2.45, "TASK": 1.24, "r²SCAN": 1.07}], "agreement": {"margin": 0.05, "HISS against HSE06": {"on_each_member's_sign": {"agree": 2, "disagree": 0}, "on_each_pair's_order": {"agree": 1, "disagree": 0}, "mean_difference": 0.505, "mean_absolute_difference_as_percent_of_the_mean_size": 27.7, "mean_absolute_difference_in_changes_between_members_as_percent_of_their_mean_size": 4.2}, "TASK against HSE06": {"on_each_member's_sign": {"agree": 2, "disagree": 0}, "on_each_pair's_order": {"agree": 1, "disagree": 0}, "mean_difference": -0.87, "mean_absolute_difference_as_percent_of_the_mean_size": 47.8, "mean_absolute_difference_in_changes_between_members_as_percent_of_their_mean_size": 141.7}, "r²SCAN against HSE06": {"on_each_member's_sign": {"agree": 2, "disagree": 0}, "on_each_pair's_order": {"agree": 1, "disagree": 0}, "mean_difference": -0.93, "mean_absolute_difference_as_percent_of_the_mean_size": 51.1, "mean_absolute_difference_in_changes_between_members_as_percent_of_their_mean_size": 50.0}}}, {"quantity": "the level +3/+2 with the passivant, in eV over the valence edge of amorphous InGaZnO₄", "methods_and_checks": ["Plane-wave PAW DFT, with waves that fade out about a cutoff of 510 eV and end at 561, the one k-point (¼, ¼, ¼) and 0.01 eV of Gaussian smearing. The meta-GGA r²SCAN and the screened hybrid HSE06 each relaxed all the atoms, at a fixed lattice. The learned potential PET-MAD proposed the forms. Each defect is in its lowest held charge, and a group such as OH is whole unless a note says otherwise. A layer's band edges are calculated apart, in the same functional on a k-mesh, and lined up by the potential at its inner atoms. They are the bulk material's, and lack a thin layer's confinement, though a monolayer's are those of the lone sheet. A crystal's have r²SCAN's shift from spin–orbit coupling, which nothing else has, and a glass's lie in the tails of its bands. Against 10 measured activation energies of H₂'s reaction with dangling bonds and of the H's loss, with zero-point terms, HSE06 was 0.35 eV off on average (16% of their size). That missed our marks, but beat predicting no change between like cases. The others' mean misses were: HISS 0.36 eV (17%), r²SCAN 0.39 eV (18%). At the Si and Ge of a channel, its barriers counted from H₂ in the gas were on average 0.33 eV too low (21%), and its energies to free an H atom 0.48 eV too high (18%). Some of the measured barriers count from H₂ dissolved in the oxide, which could move that first error by 0.1 eV (6%) either way. Those are all in Si, SiGe, SiC or SiO₂, and no other material's, passivant's or step's energy was checked. r²SCAN's anharmonic X–H stretches were on average 2.6% from 12 measured ones, some of them on free surfaces. That failed our check, as it did no better between like cases than predicting no change. Against 10 measured levels of dangling bonds at Si and SiC under SiO₂, HSE06 was 0.58 eV off on average (28% of the gap). That failed our check, as it did no better between like cases than predicting no change. On Si its +1/0 levels were on average 0.31 eV too low (28%), and its 0/−1 levels 0.13 eV too high (12%). Against 46 measured levels of main-group defects in bulk crystals, placed in the middle of such stacks' channels, HSE06 gave a value for 43, and was 0.13 eV off on average (7% of the gap). That missed our marks, but beat predicting no change between like cases. Against 24 measured levels of transition metals placed likewise, HSE06 was 0.18 eV off on average (13% of the gap). That passed our check. Against 9 measured levels in insulators, which are less surely assigned, HSE06 gave a value for 7, and was 0.54 eV off on average (8% of the insulator's calculated gap), mostly too low. That missed our marks, but beat predicting no change between like cases. Against 36 measured valence offsets at insulators, HSE06 was 0.73 eV off on average (36% of their size), mostly too low. That missed our marks, but beat predicting no change between like cases. HSE06's isotropic hyperfine couplings were a median of 22% from 9 measured ones. That missed our marks, but beat predicting no change between like cases. For amorphous Al₂O₃ on amorphous InGaZnO₄, the HSE06 barrier for holes from amorphous InGaZnO₄ into amorphous Al₂O₃, as a mean over its interfaces, is 1.21 eV (127%) under one laboratory's measurement, and has the opposite sign, so which side's band edge is the higher is probably wrong here."], "members": [{"member": "at a depth of 0.4 Å (O214, which was bonded to two Al and two In)", "note": "In HSE06 these two charges are never the lowest together. Bare: In HSE06 these atoms have left their sites in the clean stack, by up to 1.7 Å: in charge +2, Zn46, Zn49, Al148 and Al177. The energies and levels of such a charge include that rearrangement. With the passivant: In HSE06 these atoms have left their sites in the clean stack, by up to 1.6 Å: in charge +5, +4 and +3, O93 and Al177; in charge +2, O93; in charge +1, Al148. The energies and levels of such a charge include that rearrangement. With the passivant: In charge +3 the atoms ended in different forms in HSE06 and r²SCAN, so part of their difference is one of structure. ", "HSE06": 1.23, "TASK": 0.61, "r²SCAN": 0.4}, {"member": "at a depth of 1.4 Å (O194, which was bonded to three Al)", "note": "In HSE06 these two charges are never the lowest together. In HSE06's charge +5 the passivant has left the vacancy's neighbours, and bonds only to O135 and O73. That charge's energies and levels are those of the open vacancy with the passivant beside it. In HSE06's charge +4 the passivant has left the vacancy's neighbours, and bonds only to O135 and O73. That charge's energies and levels are those of the open vacancy with the passivant beside it. Bare: In r²SCAN charge +2 lies 1.83 eV lower, by its relaxation alone, once the defect has moved to a site nearby, which isn't counted here. With the passivant: In HSE06 these atoms have left their sites in the clean stack, by up to 2.5 Å: in charge +5 and +4, Zn46 and Al181. The energies and levels of such a charge include that rearrangement. With the passivant: In HSE06's charge +5 and +3 the stack has rebonded well beyond the defect, and an atom over 5 Å away has moved by over 1 Å. Its energy and levels include that rearrangement. With the passivant: In HSE06 the far atoms' potential fits the model of charge +5 and +4 poorly, so its correction is less sure."}, {"member": "at a depth of 2.0 Å (O73, which was bonded to two Al)", "note": "In HSE06 these two charges are never the lowest together. In HSE06's charge +4 the passivant has left the vacancy's neighbours, and bonds only to O89 and O135. That charge's energies and levels are those of the open vacancy with the passivant beside it. With the passivant: In HSE06 these atoms have left their sites in the clean stack, by up to 1.7 Å: in charge +5, Zn46, O135 and Al160; in charge +4, Zn46 and Al160. The energies and levels of such a charge include that rearrangement. With the passivant: In HSE06's charge +5 and +4 the stack has rebonded well beyond the defect, and an atom over 5 Å away has moved by over 1 Å. Its energy and levels include that rearrangement. With the passivant: In HSE06 the far atoms' potential fits the model of charge +5 and +4 poorly, so its correction is less sure.", "HSE06": 0.52, "HISS": 1.02, "TASK": -0.35}, {"member": "at a depth of 5.1 Å (O234, which was bonded to three Al)", "note": "In HSE06 these two charges are never the lowest together. In HSE06's charge +4 the passivated vacancy has moved or spread, by the test that the bare one has. Such a charge's energies and levels include that rearrangement. Bare: In r²SCAN charge +2 lies 0.22 eV lower, by its relaxation alone, once the defect has moved to a site nearby, which isn't counted here. Bare: In HSE06's charge +2 the stack has rebonded well beyond the defect, and an atom over 5 Å away has moved by over 1 Å. Its energy and levels include that rearrangement. With the passivant: In r²SCAN charge +4 lies 0.19 eV lower, by its relaxation alone, once the defect has moved to a site nearby, which isn't counted here. With the passivant: In HSE06 these atoms have left their sites in the clean stack, by up to 2.0 Å: in charge +5, O233; in charge +4, N271, O233, O236 and O270; in charge +3, N271; in charge +2 and +1, O236. The energies and levels of such a charge include that rearrangement. With the passivant: In HSE06's charge +5, +4 and +3 the stack has rebonded well beyond the defect, and an atom over 5 Å away has moved by over 1 Å. Its energy and levels include that rearrangement. With the passivant: In HSE06 the far atoms' potential fits the model of charge +5 and +4 poorly, so its correction is less sure.", "HSE06": 1.57, "HISS": 2.12, "TASK": 0.47, "r²SCAN": 0.58}]}, {"quantity": "the level +2/+1 with the passivant, in eV over the valence edge of amorphous InGaZnO₄", "methods_and_checks": ["Plane-wave PAW DFT, with waves that fade out about a cutoff of 510 eV and end at 561, the one k-point (¼, ¼, ¼) and 0.01 eV of Gaussian smearing. The meta-GGA r²SCAN and the screened hybrid HSE06 each relaxed all the atoms, at a fixed lattice. The learned potential PET-MAD proposed the forms. Each defect is in its lowest held charge, and a group such as OH is whole unless a note says otherwise. A layer's band edges are calculated apart, in the same functional on a k-mesh, and lined up by the potential at its inner atoms. They are the bulk material's, and lack a thin layer's confinement, though a monolayer's are those of the lone sheet. A crystal's have r²SCAN's shift from spin–orbit coupling, which nothing else has, and a glass's lie in the tails of its bands. Against 10 measured activation energies of H₂'s reaction with dangling bonds and of the H's loss, with zero-point terms, HSE06 was 0.35 eV off on average (16% of their size). That missed our marks, but beat predicting no change between like cases. The others' mean misses were: HISS 0.36 eV (17%), r²SCAN 0.39 eV (18%). At the Si and Ge of a channel, its barriers counted from H₂ in the gas were on average 0.33 eV too low (21%), and its energies to free an H atom 0.48 eV too high (18%). Some of the measured barriers count from H₂ dissolved in the oxide, which could move that first error by 0.1 eV (6%) either way. Those are all in Si, SiGe, SiC or SiO₂, and no other material's, passivant's or step's energy was checked. r²SCAN's anharmonic X–H stretches were on average 2.6% from 12 measured ones, some of them on free surfaces. That failed our check, as it did no better between like cases than predicting no change. Against 10 measured levels of dangling bonds at Si and SiC under SiO₂, HSE06 was 0.58 eV off on average (28% of the gap). That failed our check, as it did no better between like cases than predicting no change. On Si its +1/0 levels were on average 0.31 eV too low (28%), and its 0/−1 levels 0.13 eV too high (12%). Against 46 measured levels of main-group defects in bulk crystals, placed in the middle of such stacks' channels, HSE06 gave a value for 43, and was 0.13 eV off on average (7% of the gap). That missed our marks, but beat predicting no change between like cases. Against 24 measured levels of transition metals placed likewise, HSE06 was 0.18 eV off on average (13% of the gap). That passed our check. Against 9 measured levels in insulators, which are less surely assigned, HSE06 gave a value for 7, and was 0.54 eV off on average (8% of the insulator's calculated gap), mostly too low. That missed our marks, but beat predicting no change between like cases. Against 36 measured valence offsets at insulators, HSE06 was 0.73 eV off on average (36% of their size), mostly too low. That missed our marks, but beat predicting no change between like cases. HSE06's isotropic hyperfine couplings were a median of 22% from 9 measured ones. That missed our marks, but beat predicting no change between like cases. For amorphous Al₂O₃ on amorphous InGaZnO₄, the HSE06 barrier for holes from amorphous InGaZnO₄ into amorphous Al₂O₃, as a mean over its interfaces, is 1.21 eV (127%) under one laboratory's measurement, and has the opposite sign, so which side's band edge is the higher is probably wrong here."], "members": [{"member": "at a depth of 0.4 Å (O214, which was bonded to two Al and two In)", "note": "In HSE06 these two charges are never the lowest together. Bare: In HSE06 these atoms have left their sites in the clean stack, by up to 1.7 Å: in charge +2, Zn46, Zn49, Al148 and Al177. The energies and levels of such a charge include that rearrangement. With the passivant: In HSE06 these atoms have left their sites in the clean stack, by up to 1.6 Å: in charge +5, +4 and +3, O93 and Al177; in charge +2, O93; in charge +1, Al148. The energies and levels of such a charge include that rearrangement. With the passivant: In charge +3 the atoms ended in different forms in HSE06 and r²SCAN, so part of their difference is one of structure. ", "HISS": 2.84, "TASK": 0.41, "r²SCAN": 1.03}, {"member": "at a depth of 1.4 Å (O194, which was bonded to three Al)", "note": "In HSE06 these two charges are never the lowest together. In HSE06's charge +5 the passivant has left the vacancy's neighbours, and bonds only to O135 and O73. That charge's energies and levels are those of the open vacancy with the passivant beside it. In HSE06's charge +4 the passivant has left the vacancy's neighbours, and bonds only to O135 and O73. That charge's energies and levels are those of the open vacancy with the passivant beside it. Bare: In r²SCAN charge +2 lies 1.83 eV lower, by its relaxation alone, once the defect has moved to a site nearby, which isn't counted here. With the passivant: In HSE06 these atoms have left their sites in the clean stack, by up to 2.5 Å: in charge +5 and +4, Zn46 and Al181. The energies and levels of such a charge include that rearrangement. With the passivant: In HSE06's charge +5 and +3 the stack has rebonded well beyond the defect, and an atom over 5 Å away has moved by over 1 Å. Its energy and levels include that rearrangement. With the passivant: In HSE06 the far atoms' potential fits the model of charge +5 and +4 poorly, so its correction is less sure.", "HSE06": 1.22, "HISS": 1.84, "TASK": 0.18}, {"member": "at a depth of 2.0 Å (O73, which was bonded to two Al)", "note": "In HSE06 these two charges are never the lowest together. In HSE06's charge +4 the passivant has left the vacancy's neighbours, and bonds only to O89 and O135. That charge's energies and levels are those of the open vacancy with the passivant beside it. With the passivant: In HSE06 these atoms have left their sites in the clean stack, by up to 1.7 Å: in charge +5, Zn46, O135 and Al160; in charge +4, Zn46 and Al160. The energies and levels of such a charge include that rearrangement. With the passivant: In HSE06's charge +5 and +4 the stack has rebonded well beyond the defect, and an atom over 5 Å away has moved by over 1 Å. Its energy and levels include that rearrangement. With the passivant: In HSE06 the far atoms' potential fits the model of charge +5 and +4 poorly, so its correction is less sure.", "HSE06": 1.32, "HISS": 1.88, "TASK": 0.39, "r²SCAN": 0.44}, {"member": "at a depth of 5.1 Å (O234, which was bonded to three Al)", "note": "In HSE06's charge +4 the passivated vacancy has moved or spread, by the test that the bare one has. Such a charge's energies and levels include that rearrangement. Bare: In r²SCAN charge +2 lies 0.22 eV lower, by its relaxation alone, once the defect has moved to a site nearby, which isn't counted here. Bare: In HSE06's charge +2 the stack has rebonded well beyond the defect, and an atom over 5 Å away has moved by over 1 Å. Its energy and levels include that rearrangement. With the passivant: In r²SCAN charge +4 lies 0.19 eV lower, by its relaxation alone, once the defect has moved to a site nearby, which isn't counted here. With the passivant: In HSE06 these atoms have left their sites in the clean stack, by up to 2.0 Å: in charge +5, O233; in charge +4, N271, O233, O236 and O270; in charge +3, N271; in charge +2 and +1, O236. The energies and levels of such a charge include that rearrangement. With the passivant: In HSE06's charge +5, +4 and +3 the stack has rebonded well beyond the defect, and an atom over 5 Å away has moved by over 1 Å. Its energy and levels include that rearrangement. With the passivant: In HSE06 the far atoms' potential fits the model of charge +5 and +4 poorly, so its correction is less sure.", "TASK": 1.0, "r²SCAN": 1.08}]}, {"quantity": "the level +1/0 with the passivant, in eV over the valence edge of amorphous InGaZnO₄", "methods_and_checks": ["Plane-wave PAW DFT, with waves that fade out about a cutoff of 510 eV and end at 561, the one k-point (¼, ¼, ¼) and 0.01 eV of Gaussian smearing. The meta-GGA r²SCAN and the screened hybrid HSE06 each relaxed all the atoms, at a fixed lattice. The learned potential PET-MAD proposed the forms. Each defect is in its lowest held charge, and a group such as OH is whole unless a note says otherwise. A layer's band edges are calculated apart, in the same functional on a k-mesh, and lined up by the potential at its inner atoms. They are the bulk material's, and lack a thin layer's confinement, though a monolayer's are those of the lone sheet. A crystal's have r²SCAN's shift from spin–orbit coupling, which nothing else has, and a glass's lie in the tails of its bands. Against 10 measured activation energies of H₂'s reaction with dangling bonds and of the H's loss, with zero-point terms, HSE06 was 0.35 eV off on average (16% of their size). That missed our marks, but beat predicting no change between like cases. The others' mean misses were: HISS 0.36 eV (17%), r²SCAN 0.39 eV (18%). At the Si and Ge of a channel, its barriers counted from H₂ in the gas were on average 0.33 eV too low (21%), and its energies to free an H atom 0.48 eV too high (18%). Some of the measured barriers count from H₂ dissolved in the oxide, which could move that first error by 0.1 eV (6%) either way. Those are all in Si, SiGe, SiC or SiO₂, and no other material's, passivant's or step's energy was checked. r²SCAN's anharmonic X–H stretches were on average 2.6% from 12 measured ones, some of them on free surfaces. That failed our check, as it did no better between like cases than predicting no change. Against 10 measured levels of dangling bonds at Si and SiC under SiO₂, HSE06 was 0.58 eV off on average (28% of the gap). That failed our check, as it did no better between like cases than predicting no change. On Si its +1/0 levels were on average 0.31 eV too low (28%), and its 0/−1 levels 0.13 eV too high (12%). Against 46 measured levels of main-group defects in bulk crystals, placed in the middle of such stacks' channels, HSE06 gave a value for 43, and was 0.13 eV off on average (7% of the gap). That missed our marks, but beat predicting no change between like cases. Against 24 measured levels of transition metals placed likewise, HSE06 was 0.18 eV off on average (13% of the gap). That passed our check. Against 9 measured levels in insulators, which are less surely assigned, HSE06 gave a value for 7, and was 0.54 eV off on average (8% of the insulator's calculated gap), mostly too low. That missed our marks, but beat predicting no change between like cases. Against 36 measured valence offsets at insulators, HSE06 was 0.73 eV off on average (36% of their size), mostly too low. That missed our marks, but beat predicting no change between like cases. HSE06's isotropic hyperfine couplings were a median of 22% from 9 measured ones. That missed our marks, but beat predicting no change between like cases. For amorphous Al₂O₃ on amorphous InGaZnO₄, the HSE06 barrier for holes from amorphous InGaZnO₄ into amorphous Al₂O₃, as a mean over its interfaces, is 1.21 eV (127%) under one laboratory's measurement, and has the opposite sign, so which side's band edge is the higher is probably wrong here."], "members": [{"member": "at a depth of 0.4 Å (O214, which was bonded to two Al and two In)", "note": "In HSE06 these two charges are never the lowest together. Bare: In HSE06 these atoms have left their sites in the clean stack, by up to 1.7 Å: in charge +2, Zn46, Zn49, Al148 and Al177. The energies and levels of such a charge include that rearrangement. With the passivant: In HSE06 these atoms have left their sites in the clean stack, by up to 1.6 Å: in charge +5, +4 and +3, O93 and Al177; in charge +2, O93; in charge +1, Al148. The energies and levels of such a charge include that rearrangement. With the passivant: In charge +3 the atoms ended in different forms in HSE06 and r²SCAN, so part of their difference is one of structure. ", "HISS": 2.46, "TASK": 1.16, "r²SCAN": 0.89}, {"member": "at a depth of 1.4 Å (O194, which was bonded to three Al)", "note": "In HSE06 these two charges are never the lowest together. In HSE06's charge +5 the passivant has left the vacancy's neighbours, and bonds only to O135 and O73. That charge's energies and levels are those of the open vacancy with the passivant beside it. In HSE06's charge +4 the passivant has left the vacancy's neighbours, and bonds only to O135 and O73. That charge's energies and levels are those of the open vacancy with the passivant beside it. Bare: In r²SCAN charge +2 lies 1.83 eV lower, by its relaxation alone, once the defect has moved to a site nearby, which isn't counted here. With the passivant: In HSE06 these atoms have left their sites in the clean stack, by up to 2.5 Å: in charge +5 and +4, Zn46 and Al181. The energies and levels of such a charge include that rearrangement. With the passivant: In HSE06's charge +5 and +3 the stack has rebonded well beyond the defect, and an atom over 5 Å away has moved by over 1 Å. Its energy and levels include that rearrangement. With the passivant: In HSE06 the far atoms' potential fits the model of charge +5 and +4 poorly, so its correction is less sure.", "HSE06": 0.82, "HISS": 1.04, "TASK": -0.45, "r²SCAN": -0.22}, {"member": "at a depth of 2.0 Å (O73, which was bonded to two Al)", "note": "In HSE06's charge +4 the passivant has left the vacancy's neighbours, and bonds only to O89 and O135. That charge's energies and levels are those of the open vacancy with the passivant beside it. With the passivant: In HSE06 these atoms have left their sites in the clean stack, by up to 1.7 Å: in charge +5, Zn46, O135 and Al160; in charge +4, Zn46 and Al160. The energies and levels of such a charge include that rearrangement. With the passivant: In HSE06's charge +5 and +4 the stack has rebonded well beyond the defect, and an atom over 5 Å away has moved by over 1 Å. Its energy and levels include that rearrangement. With the passivant: In HSE06 the far atoms' potential fits the model of charge +5 and +4 poorly, so its correction is less sure.", "HSE06": 1.95, "HISS": 2.35, "TASK": 0.92, "r²SCAN": 0.92}, {"member": "at a depth of 5.1 Å (O234, which was bonded to three Al)", "note": "In HSE06's charge +4 the passivated vacancy has moved or spread, by the test that the bare one has. Such a charge's energies and levels include that rearrangement. Bare: In r²SCAN charge +2 lies 0.22 eV lower, by its relaxation alone, once the defect has moved to a site nearby, which isn't counted here. Bare: In HSE06's charge +2 the stack has rebonded well beyond the defect, and an atom over 5 Å away has moved by over 1 Å. Its energy and levels include that rearrangement. With the passivant: In r²SCAN charge +4 lies 0.19 eV lower, by its relaxation alone, once the defect has moved to a site nearby, which isn't counted here. With the passivant: In HSE06 these atoms have left their sites in the clean stack, by up to 2.0 Å: in charge +5, O233; in charge +4, N271, O233, O236 and O270; in charge +3, N271; in charge +2 and +1, O236. The energies and levels of such a charge include that rearrangement. With the passivant: In HSE06's charge +5, +4 and +3 the stack has rebonded well beyond the defect, and an atom over 5 Å away has moved by over 1 Å. Its energy and levels include that rearrangement. With the passivant: In HSE06 the far atoms' potential fits the model of charge +5 and +4 poorly, so its correction is less sure.", "HSE06": 2.07, "HISS": 2.44, "r²SCAN": 0.96}]}, {"quantity": "the level 0/−1 with the passivant, in eV over the valence edge of amorphous InGaZnO₄", "methods_and_checks": ["Plane-wave PAW DFT, with waves that fade out about a cutoff of 510 eV and end at 561, the one k-point (¼, ¼, ¼) and 0.01 eV of Gaussian smearing. The meta-GGA r²SCAN and the screened hybrid HSE06 each relaxed all the atoms, at a fixed lattice. The learned potential PET-MAD proposed the forms. Each defect is in its lowest held charge, and a group such as OH is whole unless a note says otherwise. A layer's band edges are calculated apart, in the same functional on a k-mesh, and lined up by the potential at its inner atoms. They are the bulk material's, and lack a thin layer's confinement, though a monolayer's are those of the lone sheet. A crystal's have r²SCAN's shift from spin–orbit coupling, which nothing else has, and a glass's lie in the tails of its bands. Against 10 measured activation energies of H₂'s reaction with dangling bonds and of the H's loss, with zero-point terms, HSE06 was 0.35 eV off on average (16% of their size). That missed our marks, but beat predicting no change between like cases. The others' mean misses were: HISS 0.36 eV (17%), r²SCAN 0.39 eV (18%). At the Si and Ge of a channel, its barriers counted from H₂ in the gas were on average 0.33 eV too low (21%), and its energies to free an H atom 0.48 eV too high (18%). Some of the measured barriers count from H₂ dissolved in the oxide, which could move that first error by 0.1 eV (6%) either way. Those are all in Si, SiGe, SiC or SiO₂, and no other material's, passivant's or step's energy was checked. r²SCAN's anharmonic X–H stretches were on average 2.6% from 12 measured ones, some of them on free surfaces. That failed our check, as it did no better between like cases than predicting no change. Against 10 measured levels of dangling bonds at Si and SiC under SiO₂, HSE06 was 0.58 eV off on average (28% of the gap). That failed our check, as it did no better between like cases than predicting no change. On Si its +1/0 levels were on average 0.31 eV too low (28%), and its 0/−1 levels 0.13 eV too high (12%). Against 46 measured levels of main-group defects in bulk crystals, placed in the middle of such stacks' channels, HSE06 gave a value for 43, and was 0.13 eV off on average (7% of the gap). That missed our marks, but beat predicting no change between like cases. Against 24 measured levels of transition metals placed likewise, HSE06 was 0.18 eV off on average (13% of the gap). That passed our check. Against 9 measured levels in insulators, which are less surely assigned, HSE06 gave a value for 7, and was 0.54 eV off on average (8% of the insulator's calculated gap), mostly too low. That missed our marks, but beat predicting no change between like cases. Against 36 measured valence offsets at insulators, HSE06 was 0.73 eV off on average (36% of their size), mostly too low. That missed our marks, but beat predicting no change between like cases. HSE06's isotropic hyperfine couplings were a median of 22% from 9 measured ones. That missed our marks, but beat predicting no change between like cases. For amorphous Al₂O₃ on amorphous InGaZnO₄, the HSE06 barrier for holes from amorphous InGaZnO₄ into amorphous Al₂O₃, as a mean over its interfaces, is 1.21 eV (127%) under one laboratory's measurement, and has the opposite sign, so which side's band edge is the higher is probably wrong here."], "members": [{"member": "at a depth of 0.4 Å (O214, which was bonded to two Al and two In)", "note": "In HSE06 these two charges are never the lowest together. Bare: In HSE06 these atoms have left their sites in the clean stack, by up to 1.7 Å: in charge +2, Zn46, Zn49, Al148 and Al177. The energies and levels of such a charge include that rearrangement. With the passivant: In HSE06 these atoms have left their sites in the clean stack, by up to 1.6 Å: in charge +5, +4 and +3, O93 and Al177; in charge +2, O93; in charge +1, Al148. The energies and levels of such a charge include that rearrangement. With the passivant: In charge +3 the atoms ended in different forms in HSE06 and r²SCAN, so part of their difference is one of structure. ", "HISS": 2.34, "TASK": 0.93, "r²SCAN": 0.97}, {"member": "at a depth of 1.4 Å (O194, which was bonded to three Al)", "note": "In HSE06's charge +5 the passivant has left the vacancy's neighbours, and bonds only to O135 and O73. That charge's energies and levels are those of the open vacancy with the passivant beside it. In HSE06's charge +4 the passivant has left the vacancy's neighbours, and bonds only to O135 and O73. That charge's energies and levels are those of the open vacancy with the passivant beside it. Bare: In r²SCAN charge +2 lies 1.83 eV lower, by its relaxation alone, once the defect has moved to a site nearby, which isn't counted here. With the passivant: In HSE06 these atoms have left their sites in the clean stack, by up to 2.5 Å: in charge +5 and +4, Zn46 and Al181. The energies and levels of such a charge include that rearrangement. With the passivant: In HSE06's charge +5 and +3 the stack has rebonded well beyond the defect, and an atom over 5 Å away has moved by over 1 Å. Its energy and levels include that rearrangement. With the passivant: In HSE06 the far atoms' potential fits the model of charge +5 and +4 poorly, so its correction is less sure.", "HSE06": 2.18, "HISS": 2.9, "TASK": 1.27, "r²SCAN": 1.35}, {"member": "at a depth of 2.0 Å (O73, which was bonded to two Al)", "note": "In HSE06's charge +4 the passivant has left the vacancy's neighbours, and bonds only to O89 and O135. That charge's energies and levels are those of the open vacancy with the passivant beside it. With the passivant: In HSE06 these atoms have left their sites in the clean stack, by up to 1.7 Å: in charge +5, Zn46, O135 and Al160; in charge +4, Zn46 and Al160. The energies and levels of such a charge include that rearrangement. With the passivant: In HSE06's charge +5 and +4 the stack has rebonded well beyond the defect, and an atom over 5 Å away has moved by over 1 Å. Its energy and levels include that rearrangement. With the passivant: In HSE06 the far atoms' potential fits the model of charge +5 and +4 poorly, so its correction is less sure.", "HISS": 3.37, "TASK": 1.78, "r²SCAN": 1.84}, {"member": "at a depth of 5.1 Å (O234, which was bonded to three Al)", "note": "In HSE06's charge +4 the passivated vacancy has moved or spread, by the test that the bare one has. Such a charge's energies and levels include that rearrangement. Bare: In r²SCAN charge +2 lies 0.22 eV lower, by its relaxation alone, once the defect has moved to a site nearby, which isn't counted here. Bare: In HSE06's charge +2 the stack has rebonded well beyond the defect, and an atom over 5 Å away has moved by over 1 Å. Its energy and levels include that rearrangement. With the passivant: In r²SCAN charge +4 lies 0.19 eV lower, by its relaxation alone, once the defect has moved to a site nearby, which isn't counted here. With the passivant: In HSE06 these atoms have left their sites in the clean stack, by up to 2.0 Å: in charge +5, O233; in charge +4, N271, O233, O236 and O270; in charge +3, N271; in charge +2 and +1, O236. The energies and levels of such a charge include that rearrangement. With the passivant: In HSE06's charge +5, +4 and +3 the stack has rebonded well beyond the defect, and an atom over 5 Å away has moved by over 1 Å. Its energy and levels include that rearrangement. With the passivant: In HSE06 the far atoms' potential fits the model of charge +5 and +4 poorly, so its correction is less sure.", "HISS": 3.33, "TASK": 1.74, "r²SCAN": 1.85}]}, {"quantity": "the level +4/0 with the passivant, in eV over the valence edge of amorphous InGaZnO₄", "methods_and_checks": ["Plane-wave PAW DFT, with waves that fade out about a cutoff of 510 eV and end at 561, the one k-point (¼, ¼, ¼) and 0.01 eV of Gaussian smearing. The meta-GGA r²SCAN and the screened hybrid HSE06 each relaxed all the atoms, at a fixed lattice. The learned potential PET-MAD proposed the forms. Each defect is in its lowest held charge, and a group such as OH is whole unless a note says otherwise. A layer's band edges are calculated apart, in the same functional on a k-mesh, and lined up by the potential at its inner atoms. They are the bulk material's, and lack a thin layer's confinement, though a monolayer's are those of the lone sheet. A crystal's have r²SCAN's shift from spin–orbit coupling, which nothing else has, and a glass's lie in the tails of its bands. Against 10 measured activation energies of H₂'s reaction with dangling bonds and of the H's loss, with zero-point terms, HSE06 was 0.35 eV off on average (16% of their size). That missed our marks, but beat predicting no change between like cases. The others' mean misses were: HISS 0.36 eV (17%), r²SCAN 0.39 eV (18%). At the Si and Ge of a channel, its barriers counted from H₂ in the gas were on average 0.33 eV too low (21%), and its energies to free an H atom 0.48 eV too high (18%). Some of the measured barriers count from H₂ dissolved in the oxide, which could move that first error by 0.1 eV (6%) either way. Those are all in Si, SiGe, SiC or SiO₂, and no other material's, passivant's or step's energy was checked. r²SCAN's anharmonic X–H stretches were on average 2.6% from 12 measured ones, some of them on free surfaces. That failed our check, as it did no better between like cases than predicting no change. Against 10 measured levels of dangling bonds at Si and SiC under SiO₂, HSE06 was 0.58 eV off on average (28% of the gap). That failed our check, as it did no better between like cases than predicting no change. On Si its +1/0 levels were on average 0.31 eV too low (28%), and its 0/−1 levels 0.13 eV too high (12%). Against 46 measured levels of main-group defects in bulk crystals, placed in the middle of such stacks' channels, HSE06 gave a value for 43, and was 0.13 eV off on average (7% of the gap). That missed our marks, but beat predicting no change between like cases. Against 24 measured levels of transition metals placed likewise, HSE06 was 0.18 eV off on average (13% of the gap). That passed our check. Against 9 measured levels in insulators, which are less surely assigned, HSE06 gave a value for 7, and was 0.54 eV off on average (8% of the insulator's calculated gap), mostly too low. That missed our marks, but beat predicting no change between like cases. Against 36 measured valence offsets at insulators, HSE06 was 0.73 eV off on average (36% of their size), mostly too low. That missed our marks, but beat predicting no change between like cases. HSE06's isotropic hyperfine couplings were a median of 22% from 9 measured ones. That missed our marks, but beat predicting no change between like cases. For amorphous Al₂O₃ on amorphous InGaZnO₄, the HSE06 barrier for holes from amorphous InGaZnO₄ into amorphous Al₂O₃, as a mean over its interfaces, is 1.21 eV (127%) under one laboratory's measurement, and has the opposite sign, so which side's band edge is the higher is probably wrong here."], "members": [{"member": "at a depth of 1.4 Å (O194, which was bonded to three Al)", "note": "In HSE06's charge +5 the passivant has left the vacancy's neighbours, and bonds only to O135 and O73. That charge's energies and levels are those of the open vacancy with the passivant beside it. In HSE06's charge +4 the passivant has left the vacancy's neighbours, and bonds only to O135 and O73. That charge's energies and levels are those of the open vacancy with the passivant beside it. Bare: In r²SCAN charge +2 lies 1.83 eV lower, by its relaxation alone, once the defect has moved to a site nearby, which isn't counted here. With the passivant: In HSE06 these atoms have left their sites in the clean stack, by up to 2.5 Å: in charge +5 and +4, Zn46 and Al181. The energies and levels of such a charge include that rearrangement. With the passivant: In HSE06's charge +5 and +3 the stack has rebonded well beyond the defect, and an atom over 5 Å away has moved by over 1 Å. Its energy and levels include that rearrangement. With the passivant: In HSE06 the far atoms' potential fits the model of charge +5 and +4 poorly, so its correction is less sure.", "HSE06": 1.52, "HISS": 2.0, "TASK": 0.5}, {"member": "at a depth of 5.1 Å (O234, which was bonded to three Al)", "note": "In HSE06's charge +4 the passivated vacancy has moved or spread, by the test that the bare one has. Such a charge's energies and levels include that rearrangement. Bare: In r²SCAN charge +2 lies 0.22 eV lower, by its relaxation alone, once the defect has moved to a site nearby, which isn't counted here. Bare: In HSE06's charge +2 the stack has rebonded well beyond the defect, and an atom over 5 Å away has moved by over 1 Å. Its energy and levels include that rearrangement. With the passivant: In r²SCAN charge +4 lies 0.19 eV lower, by its relaxation alone, once the defect has moved to a site nearby, which isn't counted here. With the passivant: In HSE06 these atoms have left their sites in the clean stack, by up to 2.0 Å: in charge +5, O233; in charge +4, N271, O233, O236 and O270; in charge +3, N271; in charge +2 and +1, O236. The energies and levels of such a charge include that rearrangement. With the passivant: In HSE06's charge +5, +4 and +3 the stack has rebonded well beyond the defect, and an atom over 5 Å away has moved by over 1 Å. Its energy and levels include that rearrangement. With the passivant: In HSE06 the far atoms' potential fits the model of charge +5 and +4 poorly, so its correction is less sure.", "HSE06": 2.0, "TASK": 1.1, "r²SCAN": 1.05}]}]}